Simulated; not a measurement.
{"formula": "NaSb", "space_group": "P2_1/c", "property": "relaxed structure and ground state", "method": {"name": "optB88-vdW", "program": "VASP 6.6.1", "in_general": "The crystal is relaxed with density functional theory in VASP, a plane-wave PAW code, using optB88-vdW, a nonlocal van der Waals functional, with spin. DFT starts from a learned potential's guess (PET-MAD or PET-OMat) where that lies near the starting structure, and from the starting structure too where the guess goes far. A few collinear magnetic orders are tried wherever a moment survives, and the relaxation keeps the starting symmetry unless such an order lowers it. All this is at 0 K, for perfectly ordered crystals, without zero-point energy, spin–orbit coupling or a Hubbard U. VASP gives the energies, forces and stresses, and our own optimiser moves the atoms and the cell, with the stress corrected for the finite cutoff."}, "structure": {"cell": {"a": 6.768, "b": 6.341, "c": 12.459, "beta": 117.06}, "sites": [["Na", "4e", 0.2298, 0.0952, 0.3255], ["Na", "4e", 0.2323, 0.6646, 0.5424], ["Sb", "4e", 0.2888, 0.1634, 0.6018], ["Sb", "4e", 0.3036, 0.5921, 0.2983]], "relaxed_in": "optB88-vdW", "starting_structure": "a measured one from the Crystallography Open Database", "before_relaxation": {"space_group": "P2_1/c", "cell": {"a": 6.8, "b": 6.34, "c": 12.48, "beta": 117.6}, "sites": [["Na", "4e", 0.2108, 0.1108, 0.3251], ["Na", "4e", 0.2179, 0.6725, 0.5409], ["Sb", "4e", 0.2932, 0.1599, 0.6051], ["Sb", "4e", 0.3076, 0.6006, 0.2954]]}}, "values": {"volume_Å3_per_atom": 29.76, "density_g_per_cm3": 4.04, "formation_energy_eV_per_atom": -0.381, "band_gap_eV": 0.4, "least_direct_gap_eV": 0.59, "magnetic_order": "none"}, "measured": ["Measured at an unlisted temperature: a = 6.800 Å, b = 6.340 Å, c = 12.480 Å and β = 117.60° (Wyckoff, Crystal Structures, volume 1, 1963; COD 9008950). The relaxed volume is 0.1% smaller. In the measured cell, the relaxed fractional coordinates put every atom within 0.17 Å of its measured place."], "notes_on_the_results": {"notes": ["Relaxed NaSb: space group P2_1/c, 16 atoms in the primitive cell, 29.76 Å³ per atom, 4.04 g/cm³", "Neighbours: Na1 has 6 Sb at 3.22 to 3.38 Å and 3 Na (1 at 3.58, 1 at 3.84 and 1 at 3.90 Å). Na2 has 6 Sb at 3.23 to 3.37 Å and 4 Na at 3.51 to 3.90 Å. Sb1 has 2 Sb at 2.90 and 2.91 Å (106° apart) and 6 Na at 3.23 to 3.38 Å. Sb2 has 2 Sb at 2.90 and 2.91 Å (109° apart) and 6 Na at 3.22 to 3.37 Å.", "DFT ends in this structure both from the starting structure and from a learned potential's guess.", "Formation energy: −0.381 eV per atom, from bcc Na (space group Im-3m) and rhombohedral Sb (space group R-3m).", "Magnetism: no moments survive from a start with parallel spins.", "Band gap (optB88-vdW): 0.40 eV, indirect, from a point near k = (0.5, 0.4, 0) to a point near k = (0.28, 0, −0.06). The least direct gap is 0.59 eV, at a point near k = (0.5, 0.4, 0). Here k is in the reciprocal axes of the conventional cell."]}, "run_times": {"this_calculation": ["VASP, optB88-vdW single point, 3 runs (16 atoms): from 61 s to 1.9 min (both of those: 12 k-points, spin-polarised, light settings) on 32 vCPUs, summing to 4.5 min.", "The learned potential PET-OMat, finite-difference Hessian to precondition DFT's relaxation, 2 runs (16 atoms): 11 to 12 s each on 4 vCPUs (AMD EPYC).", "VASP, optB88-vdW relaxation, 2 runs (16 atoms): 3.7 min (24 k-points, 4 steps) and 4.4 min (12 k-points, 7 steps) on 32 vCPUs (AMD EPYC).", "VASP, optB88-vdW single point with band energies (16 atoms, 48 k-points, bands at 169 k-points): 9.4 min on 32 vCPUs (AMD EPYC).", "Together these used 12 vCPU-hours."]}}